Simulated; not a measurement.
{"what": "Modifying a surface, as before an etch: added HCl, on hydroxylated MgO(111), with 13.1 bridging OH per nm²", "coverage": "4 HCl molecules in the cell, which is 4.4 per nm², or 1/3 for each (1×1) cell of the unreconstructed face", "series": "The coverage changes, through 1, 2, 4, 6 and 8 in the cell.", "method": "Plane-wave PAW DFT in our DFT code, with a smooth cutoff centred on 570 eV, a Γ-centred 2×2 mesh, a dipole correction, and Gaussian smearing of 0.02 eV, extrapolated to zero. Slabs and gases were relaxed in r²SCAN+rVV10. RPBE, rev-vdW-DF2 and HSE06 are single points on the r²SCAN+rVV10 structures and lattice, and of those only rev-vdW-DF2 has dispersion. The cell keeps the untreated lattice, so a modified layer can be strained. Energies have no zero-point, thermal or spin–orbit terms, and none is a barrier. Each slab's energy had a search for lower electronic states, spin-polarised ones included (a lighter one in HSE06). Each gas is the lowest of a few shapes, in each functional's own lowest spin, which needn't be the measured ground state.", "starting_surface": "Mg₃₆H₂₄O₄₈, over 91.5 Å². The slab was cut from the bulk crystal, with 3 layers of Mg, of which the lowest is held. Both its outer planes are of OH.", "search": "Basin hopping with short anneals, on the learned potentials PET-MAD-XS and PET-MAD-S (1.6), which have no spin, tried 9,287 structures, with the added atoms on the surface, in its bonds and beneath it. From the lowest, 200 more were tried on another learned potential. The lowest structures at a lower coverage (repeated at other sites) and with other added elements were also tried here, first on a learned potential. The surface's own atoms could move, but none was added or lost. A structure didn't count if a molecule had come off (but for a hydride that hydrogen bonds hold), if two like added atoms had bonded, if one lay among the held atoms, or if it stood over 6 Å above the starting top. DFT calculated 20 of them and relaxed 16, with PET-MAD-S choosing the optimiser's steps. The lowest in this cell needn't be the real surface's form, nor one that it can reach.", "known_errors": "This surface's values haven't been checked against measurements. On elemental metals, r²SCAN+rVV10 overbound 14 measured adatoms by a mean 12% of their bonds (0.41 eV), and RPBE erred by 5%. Against nine measured enthalpies of reactions among main-group gases, the bare electronic energies were off by a mean 2% (0.16 eV) in r²SCAN+rVV10, 8% in RPBE, 5% in rev-vdW-DF2 and 2% in HSE06. Against four of tungsten's fluorides, which also lack spin–orbit coupling, r²SCAN+rVV10 overbound by a mean 7% (0.9 eV). Removal energies haven't been checked against measurements, and aren't etch rates. They can jump by several eV between coverages, with how well the hole heals. Of about 1,600 whose remaining atoms another calculation also reached, a fifth were over 10% lower with the rest in its lowest known form. RPBE's removal energies can be far below the others'. In one test each on Si, TiN and HfO₂, relaxing the slabs in RPBE at its own volume raised them by 1, 5 and 19% (up to 0.65 eV), which closed under a fifth of that difference. A second search, twice as hard and from another seed, ended over 0.05 eV a cell above or below the first in 3 of 78 plain overlayers, and in 33 of 76 rebuilt layers. Those 33 differed by a median 3% of the mean reaction energy (0.04 eV), and four by over 10%. On the same structures and one k-point, VASP differed from our DFT code by a mean 0.7% in both 173 reaction energies (0.01 eV) and 100 removal energies (0.03 eV). Lower structures can still have been missed. A rebuilt layer's shift of levels depends on the structure that its search ended in, which all the methods share. In 76 such layers a second search moved it by a mean 22% (0.24 eV) in r²SCAN+rVV10, and by up to 2 eV, with a change of sign. It moved 78 plain overlayers' shifts by a mean 4%, and seven of those by 0.05 to 0.5 eV.", "lowest_structure_in_r²SCAN+rVV10": "Back bonds broken in the cell: 6 (6 of them to the starting surface's bridging OH, NHₓ or F). Added atoms that lie beneath a neighbour, other than H on N, O or a halogen: 0. Still whole: 0 of the 4 HCl. Formed, and still on the surface: 2 H₂O (1 bonded to an atom of the surface) and 1 H₃O⁺.", "reaction_energies_eV (negative is downhill)": [{"reaction": "HCl(g) → HCl(surface, split or whole)", "mean_from_the_starting_surface": {"r²SCAN+rVV10": -0.86, "RPBE": -0.37, "rev-vdW-DF2": -0.78, "HSE06": -0.66}, "methods_on_its_sign": "they agree", "mean_from_2_to_4_in_the_cell": {"r²SCAN+rVV10": -0.81, "RPBE": -0.22, "rev-vdW-DF2": -0.71, "HSE06": -0.59}}], "taking_off_an_atom": {"about": "The energy to take one atom of the surface into the gas, alone or with ligands from within 5 Å. PET-MAD-S ranked up to 12 unlike atoms that have enough within that reach, mostly with only their own and the nearest others, and DFT relaxed what the easiest of those left behind. That had no further search, so each value is an upper bound on its reaction's energy in this cell. A lone atom was taken from a modified site. Bonds and moves are net changes, since a like atom can drop into the hole. Only these products were tried.", "from_this_surface": [{"leaves_as": "MgCl₂(g)", "its_unpaired_electrons_in_r²SCAN+rVV10": 0, "energy_eV": {"r²SCAN+rVV10": 4.12, "RPBE": 1.89, "rev-vdW-DF2": 3.55, "HSE06": 3.19}, "methods_on_the_sign": "they agree", "bonds_cut": {"Mg–O": 5, "Mg–Cl": 2}, "its_ligands": "It had 1 of its 2 ligands, and took 1 from other atoms.", "atoms_tried": 9, "largest_move_of_the_rest_Å": 2.16}, {"leaves_as": "H₂O(g)", "its_unpaired_electrons_in_r²SCAN+rVV10": 0, "energy_eV": {"r²SCAN+rVV10": 0.92, "RPBE": 0.47, "rev-vdW-DF2": 0.83, "HSE06": 0.71}, "methods_on_the_sign": "they agree", "its_ligands": "It had 2 of its 2 ligands already.", "atoms_tried": 11, "largest_move_of_the_rest_Å": 0.39}]}, "the_modified_layer": {"about": "All in r²SCAN+rVV10, as means over each group. For the surface's own atoms, two numbers are the values before and after the modification. Bonds are judged by distance. A back bond joins two of the starting surface's atoms, other than H and terminal groups, and counts as broken once it's 25% longer or another atom has gone into it. ICOHP (more negative for a stronger covalent bond, and not a bond energy) and the bond order ICOBI come from our DFT code's own, still provisional projection, and compare only between bonds of the same elements. Bader's charges are left out where their basins are in doubt. Löwdin's depend on the projection, and show only trends. An H on an anion can lie near enough to Mg to count as bonded to it, here and in the removals, which is only a contact.", "added_atoms": [{"atoms": "2 Cl, bonded to 3 Mg", "height_over_those_Å": 1.81, "Bader_charge_e": -0.86, "Löwdin_charge_e": -0.65, "Cl–Mg": {"length_Å": 2.527, "range_Å": [2.47, 2.58], "ICOHP_eV": -1.11, "ICOBI": 0.13}}, {"atoms": "2 Cl, held by hydrogen bonds alone", "Bader_charge_e": -0.74, "Löwdin_charge_e": -0.56}, {"atoms": "4 H, bonded to 1 O", "height_over_those_Å": 0.28, "Bader_charge_e": 0.63, "Löwdin_charge_e": 0.39, "H–O": {"length_Å": 1.014, "range_Å": [0.97, 1.05], "ICOHP_eV": -8.25, "ICOBI": 0.66}}], "lowest_and_highest_added_atom_over_the_starting_top_Å": [-0.25, 2.1], "mean_distance_to_the_nearest_like_added_atom_Å": {"H": 1.9, "Cl": 4.33}, "the_surface's_atoms": [{"atoms": "6 Mg, bonded to 1 Cl of the added atoms", "rise_Å": 0.01, "Bader_charge_e": [1.75, 1.74], "change_of_Löwdin_charge_e": -0.01, "back_bonds_an_atom": {"before": 6.0, "kept": 5.0, "broken": 1.0}, "kept_back_bonds": {"to": "O", "length_Å": [2.067, 2.052], "ICOHP_eV": [-1.42, -1.43], "ICOBI": [0.136, 0.141]}}, {"atoms": "1 O, bonded to 1 H of the added atoms", "rise_Å": 0.29, "Bader_charge_e": [-1.43, -1.39], "change_of_Löwdin_charge_e": 0.26, "back_bonds_an_atom": {"before": 3.0, "kept": 3.0}, "kept_back_bonds": {"to": "Mg", "length_Å": [2.016, 2.246], "ICOHP_eV": [-1.52, -0.87], "ICOBI": [0.138, 0.078]}}, {"atoms": "1 lifted O, bonded to 1 H of the added atoms", "rise_Å": 2.42, "Bader_charge_e": [-1.43, -1.22], "change_of_Löwdin_charge_e": 0.37, "back_bonds_an_atom": {"before": 3.0, "kept": 0.0, "broken": 3.0}}, {"atoms": "1 lifted O, bonded to 2 H of the added atoms", "rise_Å": 3.11, "Bader_charge_e": [-1.43, -1.2], "change_of_Löwdin_charge_e": 0.55, "back_bonds_an_atom": {"before": 3.0, "kept": 0.0, "broken": 3.0}}], "broken_back_bonds_in_the_cell": 6, "held_by_hydrogen_bonds_alone": {"H₃O⁺": 1, "H₂O": 1, "Cl⁻": 2}}, "levels_eV": {"about": "The edges are the highest filled and lowest empty levels on the mesh, from the vacuum over the top face. The whole slab's are often states of its untreated back, so the upper half's take only levels with a third or more of their weight above about the starting slab's middle, and can jump by 1 eV or more as a level crosses that share. They are a thin slab's, which may be surface states, and aren't the bulk's ionisation energy or electron affinity.", "edges": {"r²SCAN+rVV10": {"before": {"whole_slab": [-3.83, -0.58], "upper_half": [-3.83, -0.58]}, "after": {"whole_slab": [-7.17, -3.96], "upper_half": [-7.17, "none near the gap"]}}, "HSE06": {"before": {"whole_slab": [-4.51, -0.66], "upper_half": [-4.51, -0.66]}, "after": {"whole_slab": [-7.94, -4.13], "upper_half": [-7.94, "none near the gap"]}}}, "rise_of_the_vacuum_level_over_the_held_atoms'_potential": {"r²SCAN+rVV10": 3.41, "RPBE": 3.31, "rev-vdW-DF2": 3.28, "HSE06": 3.49}}, "other_structures": {"others_that_r²SCAN+rVV10_relaxed_to_within_0.01_to_0.2_eV_a_cell": 8, "some_with_other_sites_or_bonds (which needn't be the next lowest)": [{"r²SCAN+rVV10_energy_above_this_one_eV_a_cell": 0.1, "added_atoms": "4 H bonded to 1 O; 2 Cl bonded to 1 Mg; 2 Cl bonded to 3 Mg. Broken bonds of the surface's own: 10."}, {"r²SCAN+rVV10_energy_above_this_one_eV_a_cell": 0.51, "added_atoms": "2 Cl bonded to 1 H; 2 Cl held by hydrogen bonds alone; 2 H bonded to 1 Cl; 2 H bonded to 1 O. Broken bonds of the surface's own: 0."}]}, "structure": {"about": "Relaxed in r²SCAN+rVV10, in Cartesian Å, and without its 60 deepest atoms.", "cell": [[10.276, 0.0, 0.0], [-5.138, 8.899, 0.0], [0.0, 0.0, 28.0]], "added": ["H -3.35 7.50 12.99", "H 3.31 5.68 12.98", "H 1.68 5.27 12.96", "Cl 0.03 5.96 12.69", "Cl 4.41 7.15 12.68", "H -3.37 7.43 10.88", "Cl 3.42 2.97 10.75", "Cl 8.56 2.96 10.65"], "others": ["O 2.65 4.88 13.05", "H -1.86 7.14 12.67", "O -2.63 7.65 12.36", "H 2.84 4.28 12.29", "H 5.40 7.29 10.91", "H 0.77 7.25 10.87", "H 5.99 1.49 10.86", "H 3.40 0.02 10.86", "H 3.48 8.78 10.86", "H 0.82 1.50 10.86", "H 6.03 4.43 10.86", "H 0.65 4.60 10.83", "H -1.52 5.82 10.83", "H 3.51 6.18 10.82", "O -4.14 7.39 10.23", "O 0.86 7.41 9.92", "O 5.98 1.46 9.91", "O 0.86 1.45 9.90", "O -1.73 8.88 9.90", "O 5.99 4.47 9.90", "O 3.48 8.83 9.90", "O 0.85 4.48 9.90", "O -1.72 5.95 9.90", "O 3.47 5.98 9.88", "Mg 1.73 8.88 8.93", "Mg 1.65 2.98 8.91", "Mg 9.43 1.44 8.90", "Mg 1.72 5.95 8.90", "Mg 6.81 2.96 8.90", "Mg 4.29 4.49 8.90", "Mg -0.83 7.41 8.89", "Mg 4.30 1.42 8.88", "Mg -3.40 5.90 8.87", "Mg 1.73 0.02 8.86", "Mg -0.84 4.49 8.86", "Mg 4.23 7.42 8.76", "O 2.58 4.43 7.70", "O 5.11 2.97 7.69", "O 2.57 1.51 7.69", "O 7.72 1.49 7.69", "O -0.03 2.96 7.68", "O -2.59 7.41 7.67", "O 7.71 4.42 7.67", "O -5.12 8.88 7.66", "O 5.16 5.95 7.66", "O 0.00 8.89 7.64", "O 0.00 5.93 7.61", "O 2.56 7.42 7.61"]}, "run_times": ["r²SCAN+rVV10 relaxation of the starting surface in our DFT code, with other functionals' single points (108 atoms): 1,101 s on 16 vCPUs (Intel Xeon).", "r²SCAN+rVV10 relaxations of a gas in our DFT code, with other functionals' single points, 3 runs (2 to 3 atoms): 291 to 998 s each on 8 vCPUs (AMD EPYC, Intel Xeon).", "relaxations with the treatment undone, on the learned potential PET-MAD-S (1.6): 48 s on 16 vCPUs (Intel Xeon).", "HSE06 single points in our DFT code, from r²SCAN+rVV10's states (108 atoms): 706 s on 32 vCPUs (AMD EPYC 9755).", "basin hopping on the learned potentials PET-MAD-XS and PET-MAD-S (1.6), 2 runs (116 atoms): 1,247 to 2,572 s each on 16 vCPUs (Intel Xeon).", "random changes to structures, with no calculation: 8 s on 4 vCPUs (AMD EPYC).", "relaxations with a learned potential, and not DFT, 4 runs (116 atoms): 2 to 27 s each on one shared H100.", "r²SCAN+rVV10 relaxations of a coverage's candidates in our DFT code, with other functionals' single points (116 atoms): 1,881 s on 16 vCPUs (Intel Xeon).", "r²SCAN+rVV10 relaxations of the surfaces that products leave behind, in our DFT code, with other functionals' single points (113 atoms): 828 s on 16 vCPUs (AMD EPYC).", "HSE06 single points in our DFT code, from r²SCAN+rVV10's states (116 atoms): 74 s on one H100."]}